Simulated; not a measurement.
{"formula": "V3Ru2Rh", "space_group": "P4/mmm", "property": "electric field gradients and quadrupole couplings", "method": {"name": "r²SCAN", "program": "dft", "known_error": "In our tests on 74 crystals, none a known magnet or with a U, 83 quadrupole couplings lay typically 10% from the measured ones, but small ones can be far off, and in four salts with nearly degenerate d orbitals Fe's Mössbauer splittings were mostly 1.6 to 3 times too large."}, "notes": ["The gradients are for atoms at rest. Vzz is the tensor's principal value of largest size. A coupling is the size of eQVzz/h, for the isotope's tabulated quadrupole moment Q (Stone, IAEA, INDC(NDS)-0833, 2021). A site's number counts its element's sites in the structure's order.", "The gradients are those of the magnetic state, whose order, uneven filling of the orbitals or slight distortion can give a site a gradient or an asymmetry that the structure's symmetry forbids. Where it makes a site's atoms differ, the largest is given. An NQR line leaves out the hyperfine field of that order, which would split it.", "The remaining notes are on the crystal's structure and ground state.", "r²SCAN can give a metal moments that are too large, or that the real one lacks, and can choose the wrong order."], "caution": "Some of these results are doubtful; see the notes after them.", "structure": {"cell": {"a": 3.011, "c": 9.007}, "sites": [["V", "1a", 0, 0, 0], ["V", "2g", 0, 0, 0.3293], ["Ru", "2h", 0.5, 0.5, 0.1641], ["Rh", "1d", 0.5, 0.5, 0.5]], "relaxed_in": "r²SCAN", "starting_structure": "a calculated one from the Alexandria database"}, "values": {"sites": {"V1": {"Vzz_1e21_V_per_m2": -0.2, "asymmetry": 0.0, "Vzz_axis": "along c", "isotope": "51V", "quadrupole_coupling_size_MHz": 0.252, "highest_NQR_line_MHz": 0.054}, "V2": {"Vzz_1e21_V_per_m2": 0.19, "asymmetry": 0.0, "Vzz_axis": "along c", "isotope": "51V", "quadrupole_coupling_size_MHz": 0.24, "highest_NQR_line_MHz": 0.051}, "Ru": {"Vzz_1e21_V_per_m2": 0.29, "asymmetry": 0.0, "isotope": "101Ru", "quadrupole_coupling_size_MHz": 3.22, "highest_NQR_line_MHz": 0.967}, "Rh": {"Vzz_1e21_V_per_m2": 2.07, "asymmetry": 0.0}}}, "ground_state": {"method": "r²SCAN", "program": "dft", "energy_above_hull_meV_per_atom": 64, "magnetic_order": "ferromagnetic"}, "notes_on_the_results": {"notes": ["At V1, a coarser mesh of k-points changes the gradient by 10%.", "By Löwdin's projections, V1's d orbitals hold 3.80 electrons, and dxy + dx²−y² − (dxz + dyz)/2 − dz² is 0.00, with z along the axis of Vzz; V2's d orbitals hold 3.80 electrons, and dxy + dx²−y² − (dxz + dyz)/2 − dz² is 0.00, with z along the axis of Vzz. These counts move charge from anions to cations, so they compare only between sites with like neighbours, and to about 0.03 electron. A positive imbalance makes Vzz more positive, but uneven p orbitals, which aren't counted, often outweigh it.", "At Ru and Rh, a coarser mesh of k-points may change the gradient by up to a quarter, or by 0.04 × 10²¹ V/m² where it is small."]}, "run_times": {"this_property": ["r²SCAN single point with electric field gradients, 2 runs (6 atoms, spin-polarised): 33 s (2,250 k-points) and 49 s (4,704 k-points) on 16 vCPUs (AMD EPYC).", "r²SCAN single point (6 atoms, 1,024 k-points, spin-polarised): 27 s on 4 vCPUs (AMD EPYC).", "Together these used 24 vCPU-minutes."]}}